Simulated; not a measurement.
{"formula": "Fe2CoGaC", "space_group": "C2/m", "property": "plasma frequency and Fermi velocity", "method": {"name": "r²SCAN", "program": "The DFT code and BoltzTraP2 26.3.1", "known_error": "In our tests on 28 metals, its plasma frequencies missed the measured ones by 13% in the median and were mostly too high, most of all in the magnets Fe and FeSn, at 1.7 and 2.6 times the measured."}, "notes": ["BoltzTraP2 interpolated the bands from 531 irreducible k-points. The sums over the Fermi surface are at 300 K, without spin–orbit coupling. The plasma frequency is Drude's, unscreened. All electrons are taken to have one mean free path λ, which isn't calculated. Correlations that make electrons heavier are left out.", "These are the figures of the magnetic order that is given, and can change much with that order.", "The remaining notes are on the crystal's structure and ground state.", "r²SCAN puts the magnetic metals Cr, Fe and Co too low in energy beside many of their compounds, so one that has been made can seem unstable, most of all where that element is among its competing phases.", "r²SCAN can give a metal moments that are too large, or that the real one lacks, and can choose the wrong order."], "caution": "The crystal's structure or ground state is in some doubt; see the notes after the results.", "structure": {"cell": {"a": 5.564, "b": 5.226, "c": 3.78, "beta": 91.55}, "sites": [["Fe", "4e", 0.25, 0.25, 0], ["Co", "2c", 0, 0, 0.5], ["Ga", "2d", 0, 0.5, 0.5], ["C", "2a", 0, 0, 0]], "relaxed_in": "r²SCAN", "starting_structure": "a calculated one from the Alexandria database"}, "values": {"plasma_frequency_eV": 2.38, "rms_fermi_velocity_1e5_m_per_s": 2.17, "resistivity_times_mean_free_path_1e-16_ohm_m2": 20.1, "lowest_plasma_frequency_eV": 1.97, "highest_plasma_frequency_eV": 2.63, "resistivity_times_mean_free_path_along_best_axis_1e-16_ohm_m2": 17.2, "resistivity_times_mean_free_path_along_worst_axis_1e-16_ohm_m2": 28.1}, "ground_state": {"method": "r²SCAN", "program": "dft", "energy_above_hull_meV_per_atom": 202, "magnetic_order": "antiferromagnetic"}, "notes_on_the_results": {"notes": ["The plasma frequency is 2.63 eV along b, 2.50 at 11° from c and 1.97 at 11° from the normal to the bc plane, with a root mean square of 2.38. On their own k-mesh, these sums have 0.51 states per eV and atom at the Fermi level.", "The resistivity times λ is 17.2 × 10⁻¹⁶ Ω m² along b, 18.0 at 14° from c and 28.1 at 14° from the normal to the bc plane, with a harmonic mean of 20.1.", "The remaining notes are on the crystal's structure and ground state.", "The crystal's relaxation began in space group P4/mmm with 5 atoms in the primitive cell, and didn't keep that symmetry.", "Against the structure on which the magnetic orders were first compared, the lowest one's relaxation strains the crystal by up to 4.3%."]}, "run_times": {"this_property": ["r²SCAN single point with band energies, 3 runs (10 atoms, 800 k-points, spin-polarised): from 19 s (bands at 205 k-points) to 28 s (bands at 531 k-points) on 16 vCPUs (AMD EPYC), summing to 71 s.", "BoltzTraP2, band interpolation and Boltzmann transport, 2 runs (10 atoms, 10 bands): 6 s (205 irreducible k-points) and 6 s (531 irreducible k-points) on 4 vCPUs (AMD EPYC).", "Together these used 20 vCPU-minutes."]}}